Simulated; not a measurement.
{"formula": "ErMo6Se8", "space_group": "R-3", "property": "optical response and colour of a metal", "method": {"name": "r²SCAN", "program": "our DFT code", "known_error": "In our tests on 21 metals, its reflectance near 633 nm missed the measured one by 4 percentage points in the median, but by 19 to 28 in copper, TiN and AuAl₂, and in an earlier test by 38 in VN."}, "notes": ["The spectrum is that of independent particles, without local fields or spin–orbit coupling. The free electrons' damping isn't calculated, but taken as 0.1 eV. The transitions between bands are smeared by 0.1 eV, and their lifetimes, which would smooth peaks and dips, are left out.", "A reflectance is a flat surface's at normal incidence, and the colour is that of its mirror reflection in daylight. They and ε are means over polarisations. The film is free-standing and has that mean ε, and the sunlight is AM1.5G. The sphere is far smaller than the wavelength, and a value for a range is a mean over photon energy. The dip is the lowest clear local minimum from 390 to 750 nm, and its place is only rough.", "The 4f electrons of Er are held in the core, so every transition from or to them is missing.", "The lowest plasmon is taken as the first energy at which ε₁ rises through zero with an ε₂ under 2, or under 5 if that zero is sharp. The strongest peak of energy loss can lie far higher. Over 8 eV ε₁ often grazes zero, so the plasmon can be many eV wide, and another zero could have counted. Its energy hasn't been tested against measurement.", "The remaining notes are on the crystal's structure and ground state.", "Er is calculated as trivalent, with its 4f electrons held in the core, so their moment and levels are left out. Its PAW file is pslibrary's, regenerated with an added f projector that was set by agreement with VASP."], "values": {"unscreened_plasma_energy_of_free_electrons_eV": 1.26, "least_unscreened_plasma_energy_over_polarisations_eV": 0.83, "polarisation_of_plasmon_and_onset": "along c", "lowest_plasmon_eV": 21.26, "interband_onset_eV": null, "reflectance_percent": {"450 nm": 43, "550 nm": 45, "633 nm": 45, "650 nm": 44}, "permittivity_at_633_nm": {"ε1": 22, "ε2": 10}, "dip_in_reflectance": {"wavelength_nm": 400, "reflectance_percent": 41}, "interband_ε2": {"0.5 eV": 8.6, "0.75 eV": 4.0, "1 eV": 2.3, "1.25 eV": 2.6, "1.5 eV": 5.5, "2 eV": 12, "3 eV": 13, "5 eV": 13}, "colour_CIELAB": {"L*": 73, "a*": 1, "b*": 2, "C*": 3}, "sunlight_absorbed_by_an_opaque_piece_percent": 60, "daylight_through_a_10_nm_film_percent": 26, "width_of_hyperbolic_range_eV": 0.0, "absorption_of_a_small_sphere_in_water_um2_per_um3": {"400 to 700 nm": 7.0, "700 to 1350 nm": 1.4}, "mean_interband_ε2_from_800_to_2500_nm": 3.8}, "structure": {"cell": {"a": 9.497, "c": 11.773}, "sites": [["Er", "3a", 0, 0, 0], ["Mo", "18f", 0.0179, 0.1698, 0.4059], ["Se", "6c", 0, 0, 0.2357], ["Se", "18f", 0.0064, 0.6262, 0.7483]], "relaxed_in": "r²SCAN", "starting_structure": "a calculated one from the Materials Project"}, "ground_state": {"method": "r²SCAN", "program": "our DFT code", "energy_above_hull_meV_per_atom": 22, "magnetic_order_without_4f_moments": "none"}, "notes_on_the_results": {"notes": ["The free electrons' plasma energy is 1.26 eV (0.8 across c and 1.8 along c). The plasmon is given for light polarised along c, where the crystal conducts best. That polarisation's ε₁ first rises through zero at 0.45 eV, but with an ε₂ of 8.8 that is too damped to count as a plasmon. The lowest zero that is sharp, or has little loss, is the plasmon at 21.26 eV.", "Up to 8 eV, the mean ε₂ of the transitions between bands has local peaks of 15 at 2.2 eV and 19 at 4.0 eV. For light polarised along c, the ε₂ of the transitions between bands is already over 1 at 0.3 eV, the lowest energy that is looked at, so no onset is given. A clear window, in which it stays under 1 just above the plasmon, is looked for only where the plasmon lies under 5 eV.", "At 633 nm, depending on the polarisation, it reflects 46% across c and 42% along c, a contrast of 4 points.", "The absorption of a small sphere of it in water has no strong, clear peak between 0.5 and 5 eV, but rises to 40 μm² per μm³ by 5 eV. The sphere's plasmon needs ε₁ near −3.5 and a small ε₂.", "From 4.22 eV to 4.74 eV, ε₁ is negative for one polarisation and positive for another, and that is the widest of several such stretches. But to count as hyperbolic it has to be larger in size than ε₂ in both, and no such range is 0.05 eV wide. Within that stretch it comes nearest at 4.52 eV, where ε is 1.9 + 16i across c and −1.8 + 16i along c.", "The remaining notes are on the crystal's structure and ground state.", "The ground state's Fermi level lies about 0.2 eV below a gap of about 1.0 eV, with 1 hole between them for every 15 atoms."]}, "run_times": {"this_property": ["Our DFT code, r²SCAN single point with independent-particle optics (15 atoms, 250 k-points, 235 bands, k·p interpolation between the k-points): 58 s on 16 vCPUs (AMD EPYC)."]}}